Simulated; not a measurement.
{"property": "adsorption energy", "adsorbate": "H2O", "adsorbate_name": "water", "adsorbate_formula": "H2O", "surface": "bare monoclinic ZrO₂(-111)", "series": ["Adsorption of the hydrides of C, N, O and F on bare monoclinic ZrO₂(-111), changing the element", "Adsorption of the hydrides of group 16 on bare monoclinic ZrO₂(-111), changing the element", "Adsorption of water and the alcohols, ROH, on bare monoclinic ZrO₂(-111), changing the group R", "Adsorption of OHx on bare monoclinic ZrO₂(-111), changing the number of H", "Adsorption of oxidants on bare monoclinic ZrO₂(-111), changing the oxidant", "Adsorption of H2O on bare oxides, changing the oxide", "Adsorption of H2O on monoclinic ZrO₂(-111), changing how the surface is ended"], "definition": "The energy of the slab with one adsorbate, less those of the relaxed clean slab and the free adsorbate, so that a negative one means binding. It has no zero-point, thermal or spin–orbit term.", "method": "Plane-wave PAW DFT, with a dipole correction and Gaussian smearing of 0.01 eV, extrapolated to none. r²SCAN+rVV10 relaxed the slabs at a cutoff of 570 eV with the Γ point. rev-vdW-DF2, RPBE-D3, HSE06-D3 and ωB97M-V are self-consistent single points on those structures, at 510 eV (570 for ωB97M-V). D3 is the dftd3 library's, with zero damping for RPBE and Becke–Johnson damping for HSE06. The free adsorbate is in a box, at Γ. The DFT code's cutoffs are the middle of a smooth edge, and its single points have its search for lower electronic states. The slab's runs have no spin, and that with the adsorbate was tested for a magnetic state.", "slab": "The slab was cut from the bulk crystal, with 3 trilayers, of which the lowest is held. Its back is bare and relaxed. Its cell has 72 O and 36 Zr, and one adsorbate on one side, which is 0.75 per nm².", "search": "The learned potential PET-MAD with D3 proposed poses from 80 starts and 24 further moves, and a second search proposed other sites for a product. DFT took a few steps in 13 trials, and went on to relax 6. The search was for the whole molecule, and didn't look for its reactions, whose products may lie much lower. Starts were put in contact, so a barrier may lie between the gas and a structure here.", "known_errors": "Against 25 measured energies of small molecules on bare MgO, TiO₂ and ZnO, r²SCAN+rVV10 passed our check. It missed them by 0.12 eV on average (20% of their mean), always binding too strongly, and changes between like cases by 0.08 eV (23%). The other methods' errors in the energies were 9% in rev-vdW-DF2, 17% in RPBE-D3, 24% in HSE06-D3 and 19% in ωB97M-V. In 76 adsorptions of molecules on silicon and, less often, its oxide and nitride, mostly weak ones, the mean differences from our values corrected to CCSD(T) were 8% (0.05 eV) for r²SCAN+rVV10, 10% for rev-vdW-DF2, 12% for ωB97M-V, 15% for RPBE-D3 and 17% for HSE06-D3. In 70 random cases, two searches that were at least as thorough as this one differed by over 0.05 eV in five (by up to 1.2 eV, or about 50%), and in a sixth only one of them found a minimum with the molecule whole. So a lower structure is missed in a few per cent or more. In 25 cases, 1.3 to 2 times the area moved the energy by 0.02 eV on average (1%), and 0.19 at most. In 27 cases on nine crystalline faces, a slab half as thick again moved it by 0.01 eV on average (1%) and 0.08 at most, but on rutile TiO₂(110) the thickness moved it by up to 0.3 eV (12%).", "adsorption_energy_eV": {"r²SCAN+rVV10": -1.34, "rev-vdW-DF2": -1.18, "RPBE-D3": -1.02, "HSE06-D3": -1.27, "ωB97M-V": -1.31}, "agreement": "The 5 functionals agree on the sign. They span 0.32 eV, or 24% of r²SCAN+rVV10's value.", "lower_product_from_another_start": {"about": "So in r²SCAN+rVV10 the whole adsorbate is at best metastable. The barrier to this wasn't calculated and may be high, and other products may lie lower.", "binding": "It is split into OH (bonded to the surface's Zr) and H (bonded to the surface's O). Within the adsorbate 1 O–H bond opened.", "energy_from_the_same_zero_eV": {"r²SCAN+rVV10": -1.52, "rev-vdW-DF2": -1.33, "RPBE-D3": -1.17, "HSE06-D3": -1.47, "ωB97M-V": -1.55}}, "log10_of_the_desorption_rate_per_s": {"about": "Only an estimate, which takes the binding energy for the barrier. Its prefactor of 1e15 per second is assumed, and could be off by two or three powers of ten. Each 0.1 eV of error in the energy is about another, and r²SCAN+rVV10 mostly binds too strongly, so the true rate is probably higher, and may lie outside the range. A reaction may come first.", "150 °C": {"r²SCAN+rVV10": -1, "range_over_the_functionals": [-1, 3]}, "300 °C": {"r²SCAN+rVV10": 3, "range_over_the_functionals": [3, 6]}}, "in_r²SCAN+rVV10": {"geometry": {"about": "A bond here is a distance within 0.4 Å of the sum of two covalent radii, or 0.3 Å with H.", "binding": "Its O is bonded to 1 Zr of the surface. It donates 1 hydrogen bond.", "bonds_to_the_surface": {"adsorbate O (which had bonds to 2 H) to surface Zr (which had bonds to 6 O)": {"ang": [2.26], "bond_index_ICOBI": [0.39]}}, "hydrogen_bonds_ang": [{"adsorbate O–H···O": 1.51}], "height_of_its_lowest_O_over_the_outermost_O_ang": 0.72, "its_most_changed_bonds_free_and_adsorbed_ang": {"O–H": [[0.96, 1.039], [0.96, 0.963]]}, "angles_free_and_adsorbed_deg": {"at its bonded O": [[104.4], [108.1]]}, "largest_move_in_the_slab_but_for_H_ang": {"O": 0.36}, "shortest_distance_to_its_periodic_images_ang": 10.68}, "parts_of_the_energy_eV": {"straining_the_slab": 0.35, "straining_the_adsorbate": 0.15, "joining_the_two_in_those_shapes": -1.84}, "rVV10's_term_within_the_whole_eV": -0.15, "bader_charges_e": {"net_on_the_adsorbate's_atoms": 0.0, "at_its_closest_bonds_before_and_after": {"adsorbate O (which had bonds to 2 H)": [-1.14, -1.25], "surface Zr (which had bonds to 6 O)": [2.65, 2.68]}}, "dipole_of_the_free_adsorbate_debye": 1.84, "shift_of_the_vacuum_level_on_adsorption_eV": -0.18, "vibrations": {"about": "Harmonic and unscaled. The slab is fixed but for atoms bonded to the adsorbate (unless 6.5 or more times as heavy as their partner), so some modes are partly the slab's. The zero-point change is with all of it fixed. The adsorbed list has only modes with over 12% of their kinetic energy on the adsorbate. Modes against the surface are rough, and those under 100 cm⁻¹ aren't listed.", "free_per_cm": [3914, 3808, 1639], "adsorbed_per_cm": [3813, 2374, 1623, 1053, 693, 540, 369, 267, 257, 251, 197, 174], "change_of_zero_point_energy_on_adsorption_eV": 0.09}, "structure": {"about": "In Å, from the slab's nearest atom, with z along the outward normal.", "cell_ang": [[11.97, 0.0, 0.0], [-4.981, 11.115, 0.0], [0.0, 0.0, 26.0]], "adsorbate": ["O 1.27 2.08 0.71", "H 2.09 1.87 1.18", "H 0.75 1.20 0.55"], "nearest_atoms_of_the_slab": ["O 0.00 0.00 0.00", "Zr 1.62 2.94 -1.35", "O 3.62 2.53 -0.59", "O -0.40 2.38 -1.29", "O 2.06 0.94 -1.96", "Zr -1.62 0.74 -0.96", "Zr 1.05 -0.99 -1.47", "O 2.91 -1.05 -0.45", "O 0.49 4.72 -1.04", "Zr 4.13 0.49 -1.19", "O -0.70 -0.18 -2.49"]}}, "orbital_levels_from_the_vacuum_eV": {"about": "A thin slab's edges differ from a thick crystal's, and may be those of either face. An empty level within 1.2 eV of the vacuum is left out.", "r²SCAN+rVV10": {"clean_slab_over_the_whole_zone": {"highest_filled": -6.85, "lowest_empty": -2.74}, "free_adsorbate": {"highest_filled": -7.59}, "with_the_adsorbate_on_the_mesh": {"highest_filled": -6.7, "lowest_empty": -2.53, "shares_of_those_on_the_adsorbate": [0.0, 0.0]}}, "HSE06": {"clean_slab_over_the_whole_zone": {"highest_filled": -7.54, "lowest_empty": -2.34}, "free_adsorbate": {"highest_filled": -8.68}, "with_the_adsorbate_on_the_mesh": {"highest_filled": -7.39, "lowest_empty": -2.12, "shares_of_those_on_the_adsorbate": [0.0, 0.0]}}}, "runs_below": "They are those on the slab with its adsorbate, and any that ran out of memory. The references' had like inputs, and are left out with their warnings. The first steps were stopped after six on purpose, which the DFT code can call a failure.", "run_times": ["search for poses with the learned potential PET-MAD-S 1.6.0 and D3 (111 atoms): 1,095 s on 16 vCPUs (AMD EPYC).", "r²SCAN+rVV10 first steps from several poses in the DFT code, 4 runs (111 atoms): 183 to 373 s each on 8 vCPUs (AMD EPYC).", "r²SCAN+rVV10 relaxation, 4 runs (111 atoms): 59 to 185 s each on 8 vCPUs (AMD EPYC).", "relaxations with a learned potential, and not DFT (111 atoms): 26 s on one shared H100.", "r²SCAN+rVV10 forces at displaced structures, for vibrations, in the DFT code (111 atoms): 917 s on 8 vCPUs (AMD EPYC).", "r²SCAN+rVV10 single point, 2 runs (111 atoms): 155 to 279 s each on 8 vCPUs (AMD EPYC).", "rev-vdW-DF2 and RPBE single points, 2 runs (111 atoms): 47 to 75 s each on 8 vCPUs (AMD EPYC).", "HSE06 single point, 2 runs (111 atoms): 17 to 22 s each on one H200.", "ωB97M-V single point, 2 runs (111 atoms): 26 to 31 s each on one H200."]}